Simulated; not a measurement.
{"material": "amorphous Si₃₈Al₅Te₅₇ oxide", "family": "optical oxide films and glasses", "design": {"base": "Te", "second": "Si", "second_percent": 38, "third": "Al", "third_percent": 5, "fourth": null, "fourth_percent": 0}, "nominal_atomic_percent": {"Al": 1.68, "O": 66.39, "Si": 12.77, "Te": 19.16}, "method": "One cell of this glass, which learned potentials quenched from the melt and DFT then relaxed. One cell's values scatter about the glass's. Springs kept the hot anions from pairing. So fast a quench leaves more disorder than a real glass has, and the composition may really crystallise or unmix. VASP then calculated the cells in r²SCAN+rVV10 at one k-point, without spin. A cell counts as relaxed if no force is over 0.15 eV/Å. A learned potential proposes how the ions follow a strain or a field, and directions in which it slides are pinned. That can leave one cell's modulus a fifth too high. The moduli are Voigt's averages, an upper bound. Neighbours are counted within 1.32 times the cation's usual distance to its three nearest anions, and their means are over the cations. The mean bond length averages each kind of bond's median. The formation energy is from the elements' crystals and molecules, whose runs had their own cutoff and k-meshes, with no correction. The electrons' responses are plain r²SCAN's. The spectrum is of independent electrons on a finer mesh, with the empty bands raised by HSE06's shift. Tauc's line is fitted where α is 30,000 to 200,000 per cm, and no gap is given where it ends well below the cells' lowest transitions. The index is at 633 nm, from ε∞ in a finite field, with that spectrum's dispersion.", "check_against_measurements": {"summary": "Against measurements on dense films and bulk glasses of oxides and oxynitrides, this method's mean error, and its root-mean-square error in a change, were: density 1% low and 5% (45 cases); Young's modulus 18% low and 21% (29 cases); index 1% high and 3% (34 cases); dielectric constant κ 3% low and 37% (76 cases); Tauc gap 13% low and 23% (31 cases, and 1 with no value). Over amorphous materials of all sorts, they were 1% high and 2% for 50 bond lengths, and 1% high and 13% for 53 coordination numbers. No formation energy or thermal conductivity was compared.", "properties": {"density": {"bar": "met", "least_change_taken_as_resolved": "12%"}, "Young's modulus": {"bar": "missed, with an error in a change of 21% (23% among films), against a bar of 11% and 64% for predicting no change", "least_change_taken_as_resolved": "26%"}, "refractive index": {"bar": "missed, with an error in a change of 4.1% among films, against a bar of 3.5% and 19% for predicting no change", "least_change_taken_as_resolved": "7%"}, "dielectric constant κ": {"bar": "missed, with an error in a change of 37% (45% among films), against a bar of 15% and 90% for predicting no change", "least_change_taken_as_resolved": "57%"}, "Tauc gap": {"bar": "missed, with an error in a change of 23%, against a bar of 9% and 39% for predicting no change", "least_change_taken_as_resolved": "26%"}, "mean bond length": {"bar": "missed, with an error in a change of 2.7% among films, against a bar of 2% and 22% for predicting no change", "least_change_taken_as_resolved": "4%"}, "mean coordination number": {"bar": "missed, with an error in a change of 13% (15% among films), against a bar of 10% and 69% for predicting no change", "least_change_taken_as_resolved": "17%"}}}, "atoms_in_the_cell": {"Al": 2, "O": 67, "Si": 13, "Te": 19}, "density_g_per_cm3": 4.438, "youngs_modulus_gpa": 57.664, "mean_coordination": 4.118, "mean_bond_length_angstrom": 1.812, "formation_energy_ev_per_atom": -1.895, "static_dielectric_constant": 11.988, "refractive_index": 1.905, "tauc_gap_ev": 4.011, "bulk_modulus_gpa": 34.617, "shear_modulus_gpa": 23.587, "electronic_dielectric_constant": 3.48, "hse06_gap_between_levels_at_gamma_ev": 3.806, "failures": [], "structure_from_the_learned_potential": {"cubic_cell_side_angstrom": 11.219, "positions_angstrom": {"Al": [[4.64, 10.239, 6.981], [10.461, 8.381, 3.629]], "O": [[4.652, 9.755, 8.739], [3.255, 3.305, 6.973], [1.189, 1.885, 8.264], [3.924, 0.815, 7.813], [6.812, 8.008, 11.152], [0.383, 6.523, 8.086], [6.401, 10.394, 6.665], [4.216, 7.205, 9.921], [2.452, 10.756, 10.192], [6.635, 2.987, 10.523], [7.547, 7.911, 6.738], [8.271, 1.661, 6.611], [3.047, 6.357, 7.698], [1.176, 4.141, 5.804], [3.388, 2.84, 9.554], [1.16, 4.335, 9.232], [8.996, 10.068, 6.242], [5.489, 2.169, 6.057], [5.925, 4.52, 4.168], [1.409, 8.028, 6.39], [7.838, 8.932, 8.983], [9.106, 6.648, 8.573], [4.093, 8.984, 3.631], [7.316, 0.233, 2.758], [0.072, 4.158, 3.464], [3.696, 10.857, 5.554], [0.829, 7.943, 3.101], [5.673, 7.016, 4.318], [11.162, 10.045, 9.627], [2.234, 9.775, 1.906], [9.632, 5.007, 1.543], [9.725, 3.236, 5.51], [10.12, 4.39, 7.457], [10.725, 2.56, 1.508], [3.024, 2.611, 4.431], [6.345, 1.133, 8.653], [5.191, 5.635, 6.586], [1.017, 2.192, 10.716], [9.371, 7.456, 2.629], [0.562, 0.846, 3.427], [7.491, 2.517, 4.096], [7.235, 3.548, 1.782], [8.746, 5.246, 3.976], [7.32, 6.093, 1.798], [6.513, 6.56, 8.739], [3.562, 0.565, 2.868], [7.251, 9.174, 4.48], [1.593, 10.547, 7.608], [4.541, 8.488, 6.514], [4.422, 9.381, 0.294], [5.487, 5.337, 0.022], [0.87, 4.865, 1.042], [8.728, 2.899, 8.677], [10.675, 0.075, 0.65], [9.629, 9.928, 3.156], [6.699, 10.651, 10.701], [0.077, 9.925, 4.994], [2.45, 7.136, 1.152], [5.09, 2.608, 2.743], [11.167, 0.997, 6.226], [9.031, 9.457, 11.215], [0.274, 8.66, 0.598], [1.907, 8.424, 9.001], [2.764, 5.312, 3.277], [10.082, 7.702, 5.253], [2.623, 2.905, 1.843], [7.499, 4.185, 6.709]], "Si": [[1.775, 2.848, 9.442], [7.562, 9.324, 10.517], [10.609, 9.833, 11.149], [7.525, 9.4, 6.062], [6.456, 3.332, 3.18], [8.757, 6.006, 2.542], [1.774, 7.342, 7.819], [1.511, 9.986, 9.15], [10.924, 4.118, 1.903], [3.564, 2.188, 2.951], [8.813, 3.241, 6.994], [1.475, 8.356, 1.685], [7.78, 7.469, 8.292]], "Te": [[10.619, 4.855, 5.119], [6.834, 5.646, 5.463], [4.799, 2.508, 7.982], [2.714, 5.091, 1.445], [4.737, 5.818, 8.587], [10.602, 5.263, 9.071], [1.882, 1.036, 6.734], [7.24, 4.747, 0.288], [2.995, 4.298, 5.328], [4.033, 7.567, 4.981], [2.709, 10.352, 3.835], [7.745, 1.645, 9.782], [10.715, 8.898, 6.543], [10.357, 0.455, 4.572], [6.931, 1.169, 5.355], [0.895, 1.256, 1.165], [4.502, 10.826, 10.246], [7.739, 9.699, 2.69], [5.002, 7.544, 0.418]]}}, "structure_relaxed_by_dft": {"cubic_cell_side_angstrom": 11.358, "positions_angstrom": {"Al": [[4.715, 10.403, 7.028], [10.598, 8.44, 3.698]], "O": [[4.741, 9.905, 8.783], [3.223, 3.318, 7.036], [1.14, 1.86, 8.374], [3.968, 0.829, 7.869], [6.96, 8.112, 11.281], [0.469, 6.524, 8.191], [6.489, 10.565, 6.728], [4.394, 7.327, 9.972], [2.563, 10.84, 10.274], [6.745, 3.054, 10.662], [7.596, 8.057, 6.808], [8.298, 1.74, 6.661], [3.144, 6.488, 7.796], [1.134, 4.178, 5.865], [3.353, 2.826, 9.612], [1.059, 4.294, 9.371], [9.123, 10.168, 6.349], [5.544, 2.239, 6.145], [5.983, 4.65, 4.209], [1.408, 8.111, 6.494], [8.011, 8.981, 9.1], [9.283, 6.749, 8.486], [4.143, 9.128, 3.718], [7.541, 0.245, 2.845], [0.038, 4.16, 3.53], [3.724, 10.986, 5.612], [0.852, 8.081, 3.187], [5.75, 7.178, 4.4], [0.012, 10.155, 9.81], [2.31, 9.868, 1.967], [9.756, 4.998, 1.591], [9.825, 3.265, 5.579], [10.23, 4.422, 7.534], [10.905, 2.578, 1.526], [2.968, 2.651, 4.496], [6.352, 1.214, 8.781], [5.279, 5.77, 6.637], [1.048, 2.129, 10.862], [9.56, 7.469, 2.692], [0.521, 0.791, 3.491], [7.507, 2.601, 4.168], [7.185, 3.626, 1.813], [8.869, 5.271, 4.021], [7.476, 6.153, 1.817], [6.665, 6.62, 8.794], [3.573, 0.593, 2.953], [7.364, 9.356, 4.554], [1.58, 10.668, 7.731], [4.611, 8.643, 6.564], [4.539, 9.463, 0.2], [5.633, 5.464, 0.002], [0.884, 4.911, 1.122], [8.73, 2.988, 8.723], [10.85, 0.078, 0.677], [9.758, 9.982, 3.239], [6.816, 10.742, 10.748], [0.065, 10.028, 5.111], [2.42, 7.205, 1.219], [5.093, 2.66, 2.896], [11.296, 0.973, 6.301], [9.186, 9.596, 11.333], [0.285, 8.806, 0.683], [1.926, 8.509, 9.098], [2.742, 5.378, 3.356], [10.223, 7.784, 5.334], [2.642, 2.936, 1.887], [7.6, 4.316, 6.713]], "Si": [[1.731, 2.825, 9.559], [7.718, 9.427, 10.62], [10.775, 9.966, 11.32], [7.624, 9.557, 6.152], [6.468, 3.415, 3.246], [8.903, 6.036, 2.58], [1.818, 7.418, 7.916], [1.561, 10.081, 9.275], [11.07, 4.135, 1.951], [3.557, 2.226, 3.024], [8.87, 3.323, 7.042], [1.495, 8.474, 1.76], [7.917, 7.557, 8.332]], "Te": [[10.711, 4.871, 5.16], [6.9, 5.764, 5.49], [4.759, 2.545, 8.065], [2.711, 5.211, 1.527], [4.863, 5.934, 8.631], [10.72, 5.328, 9.111], [1.832, 1.012, 6.854], [7.345, 4.798, 0.322], [2.946, 4.313, 5.415], [4.1, 7.704, 5.054], [2.763, 10.489, 3.897], [7.792, 1.723, 9.835], [10.851, 8.97, 6.626], [10.489, 0.399, 4.657], [6.964, 1.249, 5.414], [0.913, 1.269, 1.191], [4.607, 10.92, 10.319], [7.876, 9.838, 2.775], [5.152, 7.635, 0.344]]}}, "run_times": ["melt and quench on the learned potential PET-MAD-S 1.6 (with VASP's single points, to correct its pressure), 6 runs (98 to 101 atoms): 7,503 to 12,823 s each on 4 vCPUs (AMD EPYC).", "r²SCAN+rVV10 relaxation in VASP, 6 runs (98 to 101 atoms): 302 to 1,794 s each on 16 vCPUs (AMD EPYC, Intel Xeon).", "r²SCAN response to a field in VASP, 4 runs (98 to 101 atoms): 766 to 1,482 s each on 16 vCPUs (AMD EPYC, Intel Xeon).", "r²SCAN+rVV10 force constants in VASP, 4 runs (98 to 101 atoms): 327 to 571 s each on 16 vCPUs (AMD EPYC, Intel Xeon).", "r²SCAN+rVV10 elastic constants in VASP, 6 runs (98 to 101 atoms): 648 to 1,646 s each on 16 vCPUs (AMD EPYC, Intel Xeon).", "HSE06 levels in VASP, 4 runs (98 to 101 atoms): 184 to 259 s each on 16 vCPUs (AMD EPYC, Intel Xeon).", "r²SCAN optical spectrum in VASP, 4 runs (98 to 101 atoms): 511 to 678 s each on 16 vCPUs (AMD EPYC, Intel Xeon).", "r²SCAN response to a field in VASP (again, by damped steps, as the Born charges had missed their sum rule) (98 atoms): 2,299 s on 16 vCPUs (AMD EPYC)."]}